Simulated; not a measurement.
{"formula": "LaIr3Ge2", "space_group": "P6/mmm", "property": "plasma frequency and Fermi velocity", "method": {"name": "r²SCAN", "program": "The DFT code and BoltzTraP2 26.3.1", "known_error": "In our tests on 28 metals, its plasma frequencies missed the measured ones by 13% in the median and were mostly too high, most of all in the magnets Fe and FeSn, at 1.7 and 2.6 times the measured."}, "notes": ["BoltzTraP2 interpolated the bands from 2550 irreducible k-points. The sums over the Fermi surface are at 300 K, without spin–orbit coupling. The plasma frequency is Drude's, unscreened. All electrons are taken to have one mean free path λ, which isn't calculated. Correlations that make electrons heavier are left out."], "values": {"plasma_frequency_eV": 4.94, "rms_fermi_velocity_1e5_m_per_s": 8.03, "resistivity_times_mean_free_path_1e-16_ohm_m2": 17.5, "lowest_plasma_frequency_eV": 2.93, "highest_plasma_frequency_eV": 7.5, "resistivity_times_mean_free_path_along_best_axis_1e-16_ohm_m2": 8.39, "resistivity_times_mean_free_path_along_worst_axis_1e-16_ohm_m2": 38.6}, "structure": {"cell": {"a": 5.688, "c": 3.79}, "sites": [["La", "1a", 0, 0, 0], ["Ir", "3g", 0.5, 0, 0.5], ["Ge", "2c", "1/3", "2/3", 0]], "relaxed_in": "r²SCAN", "starting_structure": "a calculated one from the Materials Project"}, "ground_state": {"method": "r²SCAN", "program": "dft", "energy_above_hull_meV_per_atom": 9, "magnetic_order": "none"}, "notes_on_the_results": {"notes": ["The plasma frequency is 2.93 eV in the ab plane and 7.50 along c, with a root mean square of 4.94.", "The resistivity times λ is 38.6 × 10⁻¹⁶ Ω m² in the ab plane and 8.39 along c, with a harmonic mean of 17.5."]}, "run_times": {"this_property": ["r²SCAN single point with band energies, 6 runs (6 atoms, 539 k-points): from 6 s (bands at 70 k-points) to 18 s (bands at 320 k-points) on 4 vCPUs (AMD EPYC), summing to 74 s.", "r²SCAN single point with band energies, 4 runs (6 atoms, 539 k-points): from 11 s (bands at 1,008 k-points) to 24 s (bands at 1,275 k-points) on 16 vCPUs (AMD EPYC), summing to 63 s.", "BoltzTraP2, band interpolation and Boltzmann transport, 5 runs (6 atoms, 4 bands): from 7 s (70 irreducible k-points) to 70 s (2,550 irreducible k-points) on 4 vCPUs (Intel Xeon), summing to 1.9 min.", "Together these used 29 vCPU-minutes."]}}